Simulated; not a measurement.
{"formula": "Pd4Pt", "space_group": "R-3m", "property": "electric field gradients and quadrupole couplings", "method": {"name": "r²SCAN", "program": "dft", "known_error": "In our tests on 74 crystals, none a known magnet or with a U, 83 quadrupole couplings lay typically 10% from the measured ones, but small ones can be far off, and in four salts with nearly degenerate d orbitals Fe's Mössbauer splittings were mostly 1.6 to 3 times too large."}, "notes": ["Spin–orbit coupling is left out, which can move the gradients at and beside Pt. In our tests it moved some heavy elements' by next to nothing, and Bi's in Bi₂Se₃ by over half.", "The gradients are those of the magnetic state, whose order, uneven filling of the orbitals or slight distortion can give a site a gradient or an asymmetry that the structure's symmetry forbids."], "caution": "Some of these results are doubtful; see the notes after them.", "structure": {"cell": {"a": 2.764, "c": 34.023}, "sites": [["Pd", "6c", 0, 0, 0.1999], ["Pd", "6c", 0, 0, 0.4005], ["Pt", "3a", 0, 0, 0]], "relaxed_in": "r²SCAN", "starting_structure": "a calculated one from the Alexandria database"}, "values": {"sites": null}, "ground_state": {"method": "r²SCAN", "program": "dft", "energy_above_hull_meV_per_atom": 7, "magnetic_order": "ferromagnetic"}, "notes_on_the_results": {"notes": ["The gradients are for atoms at rest. Vzz is the tensor's principal value of largest size, in 10²¹ V/m², and η its asymmetry. A site's number counts its element's sites in the structure's order. None is given as a value, since a gradient at Pt didn't settle.", "The gradient at Pt didn't settle, since its Vzz of about +0.26 changes by 0.11 on a coarser mesh of k-points.", "Vzz at other sites: Pd1 +0.16, Pd2 −0.22.", "At another element's site that isn't called unsure, a coarser mesh of k-points may change the gradient by up to a quarter, or by 0.04 × 10²¹ V/m² where it is small.", "The remaining notes are on the crystal's structure and ground state.", "DFT often gives a metal weak moments that the real one lacks, so this one's may not be real."]}, "run_times": {"this_property": ["r²SCAN single point with electric field gradients, 2 runs (5 atoms, spin-polarised, 800 eV cutoff): 46 s (2,738 k-points) and 69 s (5,400 k-points) on 16 vCPUs (AMD EPYC)."]}}